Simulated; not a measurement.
{"formula": "Sr2Zn(OH)6", "space_group": "P2_1/c", "property": "dielectric response", "method": {"name": "r²SCAN perturbation theory, at 0 K", "program": "dft", "known_error": "In our tests against measurements, in r²SCAN, electronic permittivities of main-group and closed-shell compounds were typically 4% too high (65 crystals), and static ones from 20 to 40 were 16% off (20, mostly measured at room temperature), but no tested crystal was molecular or hydrogen-bonded."}, "notes": ["Harmonic stretches of bonds to H lie several per cent above the real ones.", "Any group that turns in the real crystal, and would add to the static permittivity, is held here in one orientation.", "The indices and the reflectance, at normal incidence, hold well below the gap and above the vibrations, and the polarisability is by Clausius and Mossotti's relation. A single permittivity is a mean over directions, and the single index and the reflectance follow from the mean electronic permittivity. The principal indices are listed lowest first, and the birefringence is their spread.", "Tensors have x along a and y in the plane of a and b, and a Born tensor is that of the atom at its site's listed position, with a row for each direction of the field. An element's sites are numbered in the structure's order.", "The listed frequencies are harmonic, at Γ and transverse, with each degenerate set given once. Stability away from Γ wasn't calculated.", "The remaining notes are on the crystal's structure and ground state.", "The gap in r²SCAN is typically 20 to 30% too narrow, by our tests."], "structure": {"cell": {"a": 5.716, "b": 6.184, "c": 9.849, "beta": 124.78}, "sites": [["Sr", "4e", 0.2812, 0.0753, 0.746], ["Zn", "2a", 0, 0, 0], ["O", "4e", 0.1415, 0.0314, 0.2473], ["O", "4e", 0.2172, 0.7191, 0.0484], ["O", "4e", 0.3878, 0.2107, 0.0556], ["H", "4e", 0.2906, 0.5755, 0.8093], ["H", "4e", 0.3029, 0.7177, 0.9874], ["H", "4e", 0.2868, 0.1818, 0.469]], "relaxed_in": "r²SCAN", "starting_structure": "a measured one from the Crystallography Open Database"}, "values": {"static_permittivity": 25.1, "electronic_permittivity": 2.96, "ionic_permittivity": 22.2, "refractive_index": 1.72, "principal_refractive_indices": [1.716, 1.719, 1.725], "birefringence": 0.009, "reflectance_below_the_gap": 0.07, "electronic_polarisability_Å3_per_formula_unit": 13.5, "static_permittivity_tensor": [[40.2, 0, 15.7], [0, 13.6, 0], [15.7, 0, 21.6]], "electronic_permittivity_tensor": [[2.97, 0, -0.01], [0, 2.95, 0], [-0.01, 0, 2.96]], "born_charges_e": [{"site": "Sr", "mean": 2.44, "tensor": [[2.41, -0.04, 0], [-0.09, 2.5, -0.07], [0, -0.06, 2.41]]}, {"site": "Zn", "mean": 2.24, "tensor": [[2.21, -0.03, 0], [0, 2.21, 0], [-0.06, 0.01, 2.29]]}, {"site": "O1", "mean": -1.62, "tensor": [[-1.57, -0.07, 0.07], [-0.09, -1.53, -0.05], [0.12, 0, -1.77]]}, {"site": "O2", "mean": -1.56, "tensor": [[-1.53, 0.01, -0.07], [0, -1.65, 0.08], [-0.12, 0.04, -1.5]]}, {"site": "O3", "mean": -1.71, "tensor": [[-1.8, -0.2, 0.07], [-0.16, -1.65, -0.05], [0.01, -0.05, -1.67]]}, {"site": "H1", "mean": 0.45, "tensor": [[0.43, 0.14, 0.09], [0.13, 0.48, 0.13], [0.1, 0.15, 0.43]]}, {"site": "H2", "mean": 0.43, "tensor": [[0.6, 0.07, -0.07], [0.06, 0.32, 0.03], [-0.01, 0.03, 0.35]]}, {"site": "H3", "mean": 0.45, "tensor": [[0.35, -0.04, -0.1], [-0.02, 0.42, 0.11], [-0.08, 0.11, 0.59]]}], "infrared_active_frequencies_cm-1": [49, 53, 96, 112, 117, 139, 145, 149, 160, 169, 171, 214, 220, 234, 251, 261, 265, 270, 276, 306, 312, 325, 344, 347, 374, 421, 422, 692, 699, 719, 742, 757, 757, 781, 823, 874, 897, 963, 989, 3594, 3596, 3634, 3635, 3668, 3670], "permittivity_that_each_adds": [12.5, 1.58, 0.01, 1.71, 0.0, 1.57, 0.05, 0.08, 0.0, 0.93, 0.94, 0.18, 0.27, 0.73, 0.05, 0.16, 0.05, 0.27, 0.41, 0.1, 0.04, 0.0, 0.03, 0.0, 0.05, 0.03, 0.09, 0.02, 0.02, 0.12, 0.02, 0.01, 0.02, 0.06, 0.0, 0.05, 0.0, 0.04, 0.0, 0.0, 0.0, 0.0, 0.0, 0.01, 0.0], "other_optical_frequencies_cm-1": [94, 95, 117, 118, 127, 140, 154, 173, 193, 197, 209, 217, 235, 244, 249, 272, 280, 304, 318, 333, 337, 361, 429, 433, 631, 658, 700, 700, 737, 761, 825, 830, 927, 935, 986, 1011, 3584, 3586, 3634, 3641, 3666, 3669], "highest_polar_longitudinal_frequency_cm-1": 3685}, "ground_state": {"method": "r²SCAN", "program": "dft", "energy_above_hull_meV_per_atom": 0, "magnetic_order": "none"}, "notes_on_the_results": {"notes": ["Of the 22.2 that the ions add to the mean permittivity, 12.5 comes from the vibration at 49 cm⁻¹ (kinetic energy 58% Zn, 25% O and 17% Sr). The polar vibrations' mean frequency, weighted by what each adds and taken over inverse squares, is 61 cm⁻¹.", "The lowest optical vibration's kinetic energy is 58% Zn, 25% O and 17% Sr, and the highest one's 94% H.", "The structure's symmetry forbids piezoelectricity."]}, "run_times": {"this_property": ["r²SCAN DFPT Γ-point phonons, permittivity and Born charges with their ground state (30 atoms, 36 k-points, further k-points of its own for the field's response): 64 s on 16 vCPUs (Intel Xeon)."]}}